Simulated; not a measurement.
{"formula": "Zn3CoAl8O16", "space_group": "P-4m2", "property": "dielectric response", "method": {"name": "r²SCAN+U (U = 2.3 eV on Co) finite displacements for the vibrations and the Born charges, by forces and Berry phases, and HSE06 perturbation theory for the electronic permittivity, at 0 K, in its magnetic order", "program": "dft", "known_error": "In our tests of this method on magnetic insulators in which HSE06 gave a value, most of them with a U, the electronic permittivity was typically 5% from the measured one (12 crystals, whose mean errors reached 10%), and the static one typically 7% (15, many measured at room temperature, whose mean errors reached 21%)."}, "notes": ["Perturbation theory here doesn't take r²SCAN with spin, so the electronic permittivity is HSE06's, on the same structure.", "But for a few atoms, the crystal's cell is nearly 2 copies of a smaller one. The smaller cell's bands and phonon branches are folded into this one's zone, so a gap may be direct, or a state or mode lie at Γ, only by that folding.", "The indices and the reflectance, at normal incidence, hold well below the gap and above the vibrations, and the polarisability is by Clausius and Mossotti's relation.", "Tensors have x along a and y in the plane of a and b, and a Born tensor is that of the atom at its site's listed position, with a row for each direction of the field. An element's sites are numbered in the structure's order.", "The listed frequencies are harmonic, at Γ and transverse, with each degenerate set given once. Stability away from Γ wasn't calculated.", "The static permittivity is for a cell that keeps its shape, so it leaves out any part from a piezoelectric strain.", "The remaining notes are on the crystal's structure and ground state.", "In our tests on oxides, the gap in r²SCAN with a U missed measured ones by 0.5 eV on average, and was about as often too wide as too narrow.", "r²SCAN+U can choose the wrong magnetic order, or give one to a crystal that really has none."], "structure": {"cell": {"a": 5.718, "c": 8.086}, "sites": [["Zn", "1a", 0, 0, 0], ["Zn", "2g", 0, 0.5, 0.2498], ["Co", "1c", 0.5, 0.5, 0.5], ["Al", "4j", 0.25, 0, 0.3746], ["Al", "4k", 0.2497, 0.5, 0.8753], ["O", "4j", 0.2218, 0, 0.6108], ["O", "4j", 0.2781, 0, 0.1386], ["O", "4k", 0.2206, 0.5, 0.6402], ["O", "4k", 0.2784, 0.5, 0.1109]], "relaxed_in": "r²SCAN+U (U = 2.3 eV on Co)", "starting_structure": "a calculated one from the Alexandria database"}, "values": {"static_permittivity": 8.57, "electronic_permittivity": 3.18, "ionic_permittivity": 5.39, "refractive_index": 1.78, "principal_refractive_indices": [1.784, 1.784, 1.784], "birefringence": 0.0, "reflectance_below_the_gap": 0.079, "electronic_polarisability_Å3_per_formula_unit": 26.6, "static_permittivity_tensor": [[8.57, 0, 0], [0, 8.57, 0], [0, 0, 8.57]], "electronic_permittivity_tensor": [[3.18, 0, 0], [0, 3.18, 0], [0, 0, 3.18]], "born_charges_e": [{"site": "Zn1", "mean": 2.09, "tensor": [[2.08, 0, 0], [0, 2.08, 0], [0, 0, 2.1]]}, {"site": "Zn2", "mean": 2.08, "tensor": [[2.09, 0, 0], [0, 2.07, 0], [0, 0, 2.08]]}, {"site": "Co", "mean": 2.09, "tensor": [[2.1, 0, 0], [0, 2.1, 0], [0, 0, 2.08]]}, {"site": "Al1", "mean": 2.94, "tensor": [[3.06, 0, -0.18], [0, 2.85, 0], [-0.14, 0, 2.91]]}, {"site": "Al2", "mean": 2.94, "tensor": [[3.05, 0, 0.15], [0, 2.79, 0], [0.19, 0, 2.97]]}, {"site": "O1", "mean": -1.98, "tensor": [[-2.12, 0, -0.18], [0, -1.87, 0], [-0.19, 0, -1.96]]}, {"site": "O2", "mean": -1.99, "tensor": [[-2.1, 0, -0.17], [0, -1.87, 0], [-0.19, 0, -2.0]]}, {"site": "O3", "mean": -2.0, "tensor": [[-2.18, 0, 0.25], [0, -1.82, 0], [0.23, 0, -1.99]]}, {"site": "O4", "mean": -1.99, "tensor": [[-2.11, 0, 0.18], [0, -1.85, 0], [0.17, 0, -2.01]]}], "infrared_active_frequencies_cm-1": [157, 165, 194, 196, 206, 223, 228, 233, 257, 340, 359, 362, 383, 436, 448, 468, 482, 482, 499, 504, 509, 509, 539, 550, 550, 616, 621, 637, 652, 653, 657, 659, 659, 715, 781], "permittivity_that_each_adds": [0.0, 0.01, 0.0, 0.02, 0.06, 0.41, 0.2, 0.08, 0.0, 0.0, 0.0, 0.0, 0.0, 0.01, 0.0, 0.0, 1.11, 2.21, 0.01, 0.0, 0.06, 0.03, 0.0, 0.39, 0.2, 0.0, 0.0, 0.01, 0.18, 0.38, 0.02, 0.0, 0.01, 0.0, 0.0], "other_optical_frequencies_cm-1": [195, 257, 315, 320, 339, 359, 396, 396, 402, 404, 420, 420, 468, 503, 539, 547, 549, 602, 602, 659, 669, 720, 769, 772, 783], "highest_polar_longitudinal_frequency_cm-1": 835}, "ground_state": {"method": "r²SCAN+U", "program": "dft", "energy_above_hull_meV_per_atom": 0, "magnetic_order": "antiferromagnetic"}, "notes_on_the_results": {"notes": ["Of the 5.39 that the ions add to the mean permittivity, 2.21 comes from the vibration at 482 cm⁻¹ (kinetic energy 60% Al and 37% O) and 1.11 from that at 482 cm⁻¹ (60% Al and 37% O). The lowest vibration that adds 0.1 or more is at 223 cm⁻¹ (40% Zn, 27% Al and 24% O), and adds 0.41. The polar vibrations' mean frequency, weighted by what each adds and taken over inverse squares, is 411 cm⁻¹. That leaves out those under 223 cm⁻¹, which together add only 0.09.", "The lowest optical vibration's kinetic energy is 70% Zn, 12% Al and 11% O, and the highest one's 100% O.", "For comparison, the crystal was relaxed again and calculated wholly in PBEsol, with a U of 3.32 eV on Co. Its volume there is 0.4% larger. Its gap on the k-mesh is then 3.60 eV. That gives a mean electronic permittivity of 3.54 and a static one of 9.10, with the lowest vibration at 151 cm⁻¹. That relaxation, and any run in PBEsol with phonons or Berry phases, count in this record's times, but not in its values."]}, "run_times": {"this_property": ["r²SCAN+U finite-difference Γ-point phonons with their ground state (56 atoms, 16 k-points, spin-polarised): 11 min on 16 vCPUs (AMD EPYC).", "r²SCAN+U single point with Berry-phase polarisation, 32 runs (56 atoms, 3×3×3 k-mesh, spin-polarised): 16 to 52 s each on 16 vCPUs, summing to 19 min.", "HSE06 single point (56 atoms, 9 k-points, spin-polarised): 4.5 min on 16 vCPUs (AMD EPYC).", "HSE06 DFPT permittivity and Born charges with their ground state (56 atoms, 9 k-points, further k-points of its own for the field's response, spin-polarised): 5.0 min on 32 vCPUs (AMD EPYC).", "PBEsol+U single point, 2 runs (56 atoms, 16 k-points, spin-polarised): 25 to 28 s each on 4 vCPUs (AMD EPYC).", "PBEsol+U single point (56 atoms, 75 k-points, spin-polarised): 27 s on 16 vCPUs (AMD EPYC).", "PBEsol+U search for the lowest filling of the orbitals (56 atoms, 9 k-points, spin-polarised, light settings): 32 s on 4 vCPUs (AMD EPYC).", "PBEsol+U relaxation (56 atoms, 16 k-points, spin-polarised, 5 steps): 16 s on 16 vCPUs (AMD EPYC).", "PBEsol+U single point with band energies, 2 runs (56 atoms, 75 k-points, spin-polarised): 38 s (bands at 14 k-points) and 60 s (bands at 38 k-points) on 16 vCPUs (AMD EPYC).", "PBEsol+U DFPT Γ-point phonons, permittivity and Born charges with their ground state (56 atoms, 16 k-points, further k-points of its own for the field's response, spin-polarised): 5.0 min on 16 vCPUs (AMD EPYC).", "Together these used 14 vCPU-hours."]}}